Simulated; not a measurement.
{"formula": "VP4O12", "space_group": "C2/c", "property": "relaxed structure and formation energy", "method": {"name": "r²SCAN+U (U = 1 eV on V)", "program": "dft", "known_error": "On oxides and halides with a U in our tests, it missed measured formation enthalpies by 0.03 eV per atom and volumes by 1% on average. Its competing phases and elements may have used any of our builds. Put on one zero, their energies agreed within 0.13 meV per atom in nine of ten, but about one magnetic run in fifty ended in another state."}, "notes": ["The hull is built from a list of measured and predicted phases of these elements, in the same method. Most of those were relaxed by a learned potential and then loosely by DFT, which in a few left the potential's cell as it was.", "The energies of the metals with a U, and of O₂, F₂ and Cl₂, each have a shift that is fitted to measured formation enthalpies.", "A label such as P1 counts that element's sites, in the structure's order.", "The formation energy is relative to V's fitted energy, black P (measured enthalpies usually start from red P or else from white P, which lies higher) and O₂'s fitted energy.", "The relaxed crystal is itself among the listed phases, one from the Materials Project.", "In our tests on six oxides and oxyhalides of Ti or V with one d electron, the gap in r²SCAN with a U was 0.1 to 0.7 eV too narrow in three, but about 0.8 too wide in the three whose measured gaps are only 0.1 to 0.2 eV.", "r²SCAN+U can choose the wrong magnetic order, or give one to a crystal that really has none.", "A U can give moments to a compound with one d electron that really has none, as it does the metal SrVO₃, and VO₂, whose ions really pair."], "caution": "Some of these results are doubtful; see the notes after them.", "values": {"formation_energy_eV_per_atom": -2.345, "energy_above_hull_meV_per_atom": 19, "band_gap_eV": 1.54, "gap_is_direct": true, "least_direct_gap_eV": 1.54, "density_g_per_cm3": 2.91, "volume_Å3_per_atom": 12.33, "magnetic_order": "antiferromagnetic", "kind_of_order_is_decided_in_this_method": true, "net_moment_μB_per_formula_unit": 0.0, "dimensions_of_bonding": 3, "is_polar": false, "nearest_neighbours_Å": {"P–O": 1.45, "V–O": 1.84}, "neighbours": {"V": "6 O (2 at 1.84, 2 at 1.94 and 2 at 1.97 Å) [VO₆ octahedron]", "P1 and P2": "4 O at 1.45 to 1.60 Å", "O1, O2 and O5": "1 P at 1.48 to 1.53 Å and 1 V at 1.84 to 1.97 Å (P–O–V 139 to 163°)", "O3 and O4": "2 P at 1.57 to 1.60 Å (132 to 146° apart)", "O6": "1 P at 1.45 Å"}, "lowest_mixture_of_other_formulas": [{"formula": "VP2O7", "space_group": "P-1", "share_of_atoms": 0.588, "formation_energy_eV_per_atom": -2.462, "structure_is_from": "Alexandria"}, {"formula": "P2O5", "space_group": "Pnma", "share_of_atoms": 0.412, "formation_energy_eV_per_atom": -2.224, "structure_is_from": "the Materials Project"}], "energy_above_that_mixture_meV_per_atom": 19}, "structure": {"cell": {"a": 11.736, "b": 8.18, "c": 10.103, "beta": 120.19}, "sites": [["V", "4e", 0, 0.0563, 0.25], ["P", "8f", 0.0026, 0.2563, 0.9758], ["P", "8f", 0.2055, 0.4826, 0.1867], ["O", "8f", 0.0225, 0.2274, 0.3946], ["O", "8f", 0.0235, 0.114, 0.8994], ["O", "8f", 0.1066, 0.3683, 0.6514], ["O", "8f", 0.1305, 0.3689, 0.0377], ["O", "8f", 0.1792, 0.05, 0.3269], ["O", "8f", 0.2363, 0.4059, 0.3307]], "relaxed_in": "r²SCAN+U (U = 1 eV on V)", "before_relaxation": {"source": "a calculated one from the Materials Project", "space_group": "C2/c", "cell": {"a": 11.696, "b": 8.322, "c": 10.189, "beta": 119.14}, "sites": [["V", "4e", 0, 0.0528, 0.25], ["P", "8f", 0.0091, 0.2553, 0.9815], ["P", "8f", 0.2017, 0.4833, 0.1956], ["O", "8f", 0.0271, 0.2227, 0.3981], ["O", "8f", 0.029, 0.1183, 0.9001], ["O", "8f", 0.0933, 0.3751, 0.6398], ["O", "8f", 0.1409, 0.3588, 0.0552], ["O", "8f", 0.1806, 0.0534, 0.3148], ["O", "8f", 0.2256, 0.4185, 0.3391]]}}, "notes_on_the_results": {"notes": ["DFT reaches this structure both by itself and after a learned potential has taken the relaxation's first steps. No distortion of lower symmetry was looked for, except any that an order of spins or orbitals brings, so the crystal may be unstable against one.", "Through its 6 O, V shares corners with 6 P. Through its 4 O, P1 shares corners with 2 V and 2 P (P–O–P 132 to 146°). Through its 4 O, P2 shares corners with 1 V and 2 P (P–O–P 132 to 146°).", "Another structure of this formula, one from the Materials Project in space group Pbcn, is level with the crystal, and its volume is about 12% larger.", "Occupations of the d shells' natural orbitals, out of 1 for each spin, with U = 1 eV on V: V, majority 0.98, 0.32, 0.25, 0.24, 0.23 and minority 0.28, 0.24, 0.18 × 2, 0.10.", "The electrons with a U may settle in several states, and this is the lowest that a search found in this cell.", "The band gap is direct, at the zone-boundary point k = (1, 0, −0.5). The valence bands are as high at a point near k = (0.56, 0, −0.48), to within 0.01 eV. The conduction bands are as low at the zone-boundary point k = (1, 0, 0), to within 0.01 eV. Here k is in the reciprocal axes of the conventional cell."]}, "run_times": {"relaxation_and_ground_state": ["The learned potential PET-OMat, first guess at the structure, which DFT may not use (34 atoms): 15 s on 4 vCPUs (AMD EPYC).", "r²SCAN+U single point, 19 runs (spin-polarised): from 7 s (34 atoms, 36 k-points, light settings) to 66 s (34 atoms, 100 k-points) on 16 vCPUs, summing to 6.5 min.", "r²SCAN+U single point, 3 runs (34 atoms, light settings): from 18 s (36 k-points) to 51 s (16 k-points, spin-polarised) on 4 vCPUs (Intel Xeon), summing to 1.7 min.", "r²SCAN+U search for the lowest filling of the orbitals, 3 runs (34 atoms, 9 k-points, spin-polarised, light settings): 48 s to 4.0 min each on 4 vCPUs (Intel Xeon), summing to 8.7 min.", "r²SCAN+U relaxation, 2 runs (34 atoms, spin-polarised): 15 s (16 k-points, 8 steps) and 24 s (30 k-points, 9 steps) on 16 vCPUs (AMD EPYC).", "r²SCAN+U single point with band energies, 2 runs (34 atoms, 100 k-points, spin-polarised): 42 s (bands at 28 k-points) and 95 s (bands at 43 k-points) on 16 vCPUs.", "Together these used 3.2 vCPU-hours."]}}